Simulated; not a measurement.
{"formula": "La5Zn2Te", "space_group": "I4/mcm", "property": "plasma frequency and Fermi velocity", "method": {"name": "r²SCAN", "program": "The DFT code and BoltzTraP2 26.3.1", "known_error": "In our tests on 28 metals, its plasma frequencies missed the measured ones by 13% in the median and were mostly too high, most of all in the magnets Fe and FeSn, at 1.7 and 2.6 times the measured."}, "notes": ["BoltzTraP2 interpolated the bands from 726 irreducible k-points. The sums over the Fermi surface are at 300 K, without spin–orbit coupling. The plasma frequency is Drude's, unscreened. All electrons are taken to have one mean free path λ, which isn't calculated. Correlations that make electrons heavier are left out.", "These are the figures of the magnetic order that is given, and can change much with that order."], "caution": "The crystal's structure or ground state is in some doubt; see the notes after the results.", "structure": {"cell": {"a": 8.725, "c": 12.926}, "sites": [["La", "4c", 0, 0, 0], ["La", "16l", 0.1526, 0.6526, 0.143], ["Zn", "8h", 0.3553, 0.8553, 0], ["Te", "4a", 0, 0, 0.25]], "relaxed_in": "r²SCAN", "starting_structure": "a calculated one from the Alexandria database"}, "values": {"plasma_frequency_eV": 2.16, "rms_fermi_velocity_1e5_m_per_s": 2.37, "resistivity_times_mean_free_path_1e-16_ohm_m2": 27.7, "lowest_plasma_frequency_eV": 1.6, "highest_plasma_frequency_eV": 2.97, "resistivity_times_mean_free_path_along_best_axis_1e-16_ohm_m2": 16.2, "resistivity_times_mean_free_path_along_worst_axis_1e-16_ohm_m2": 42.8, "spin_polarisation_of_current_percent": 17}, "ground_state": {"method": "r²SCAN", "program": "dft", "energy_above_hull_meV_per_atom": 43, "magnetic_order": "ferromagnetic", "kind_of_order_is_decided_in_this_method": false}, "notes_on_the_results": {"notes": ["The plasma frequency is 1.60 eV in the ab plane and 2.97 along c, with a root mean square of 2.16.", "The resistivity times λ is 42.8 × 10⁻¹⁶ Ω m² in the ab plane and 16.2 along c, with a harmonic mean of 27.7.", "The mean plasma frequency is 1.65 eV for the majority spin and 1.39 eV for the minority spin, which add in squares. In these sums the two spins have 0.44 and 0.54 states per eV and atom, with root-mean-square velocities of 2.71 and 2.05 × 10⁵ m/s. With one relaxation time, the current's spin polarisation is 17%, in favour of the majority spin.", "The remaining notes are on the crystal's structure and ground state.", "The magnetic order is undecided, since the lowest states are too close to rank with confidence. DFT often gives a metal weak moments that the real one lacks, so this one's may not be real."]}, "run_times": {"this_property": ["r²SCAN single point with band energies, 10 runs (16 atoms, 200 k-points, spin-polarised): from 47 s (bands at 22 k-points) to 3.0 min (bands at 320 k-points) on 16 vCPUs, summing to 24 min.", "BoltzTraP2, band interpolation and Boltzmann transport, 5 runs (16 atoms): from 5 s (21 bands, 22 irreducible k-points) to 19 s (23 bands, 726 irreducible k-points) on 4 vCPUs (Intel Xeon), summing to 40 s.", "Together these used 6.3 vCPU-hours."]}}